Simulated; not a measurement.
{"formula": "CsAu", "space_group": "Pm-3m", "property": "the gap in a hybrid made for molecules, with unscreened exchange at long range", "method": {"name": "a long-range corrected hybrid, starting from the crystal as relaxed in r²SCAN", "program": "dft", "settings": {"hybrid": "LC-wPBE"}, "run_in": "LC-ωPBE", "as_run": ["The DFT code calculated the crystal as relaxed in r²SCAN, with no atom moved, in LC-ωPBE, which has no exact exchange at short range and 100% at long range, on PBE."], "in_general": "CAM-B3LYP (Yanai et al., 2004) and LC-ωPBE (Vydrov and Scuseria, 2006) lack a crystal's screening. Spin–orbit coupling and zero-point motion are left out. Allowing for those, in our tests CAM-B3LYP's gaps were 1 to 3 eV too wide in semiconductors and main-group oxides, and LC-ωPBE's 4 to 5, reaching 5 and 7 with partly filled d shells. CAM-B3LYP was within about 1 eV in alkali halides and alkaline-earth fluorides. The DFT code gives the levels and the moments. Our own scripts find the band edges, taking levels between the k-mesh's points from a like hybrid of shorter range."}, "notes": ["The DFT code calculated the crystal as relaxed in r²SCAN, with no atom moved, in LC-ωPBE, which has no exact exchange at short range and 100% at long range, on PBE."], "values": {"band_gap_by_LC-ωPBE_in_eV": 4.45}, "structure": {"cell": {"a": 4.274}, "sites": [["Cs", "1a", 0, 0, 0], ["Au", "1b", 0.5, 0.5, 0.5]], "relaxed_in": "r²SCAN", "starting_structure": "a measured one from the Crystallography Open Database"}, "notes_on_the_results": {"notes": ["Band gap (LC-ωPBE): 4.45 eV, indirect, from R to X. The least direct gap is 5.21 eV, at R. r²SCAN's own gap is 1.32 eV, and its least direct gap is 1.88 eV."]}, "run_times": {"this_calculation": ["LC-ωPBE single point (2 atoms, 256 k-points): 6 s on 16 vCPUs (AMD EPYC)."]}}